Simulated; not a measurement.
{"formula": "Cu5AuAl2", "space_group": "Pbam", "property": "orbital make-up of the electronic states", "method": {"name": "r²SCAN, with Löwdin's projections of the states", "program": "our DFT code", "known_error": "In our tests on 61 crystals, our DFT code and VASP agreed within 0.05 eV on a centre and 1 point on a share nine times in ten, but another choice of orbitals often changes a share by 10 to 60% of itself, and typically moves a centre by 0.1 eV, or by 0.3 for an early metal's d and 0.7 for a metal's p."}, "notes": ["Our DFT code projects the states on free atoms' orbitals, made orthogonal by Löwdin's method, and our own script averages over energy, so counts and shares are approximate.", "A shell's centre is the mean energy of the middle 80% of its filled states, over all its element's atoms, and its marks are the means around their 10% and 90% points. Its count includes its share of the bonds, so a formally empty shell has one too.", "Energies are from the Fermi level, and states are counted down to −12 eV, or −17 for Al 3p. A shell may have gaps between its marks, so its centre is a mean and needn't be a level. Weight in a distant band can pull a mark far out, and the centre too.", "Densities of states are of both spins, and are converged to about 5%, except beside narrow peaks and in dips. Those at the Fermi level are averaged over about 0.1 eV, so beside a steep edge they take in its tail.", "The rest of the states lies in shells that aren't named, such as most elements' outer s, or in no orbital, as between the atoms. Most metals' empty p shells aren't projected on, so their neighbours' counts and shares take in part of that weight.", "These states are calculated without spin–orbit coupling, which would split Au 5d."], "values": {"filled_shells": {"Cu 3d": {"electrons_per_atom": 9.8, "centre_eV": -3.41, "lower_mark_eV": -4.8, "upper_mark_eV": -2.3}, "Au 5d": {"electrons_per_atom": 9.6, "centre_eV": -5.84, "lower_mark_eV": -7.1, "upper_mark_eV": -3.2}, "Al 3p": {"electrons_per_atom": 2.7, "centre_eV": -4.2, "lower_mark_eV": -8.0, "upper_mark_eV": -0.5}}, "states_at_the_fermi_level_per_eV_per_atom": 0.29, "mean_states_per_eV_per_atom_in_ranges_from_the_fermi_level": {"−1.5 to 0 eV": 0.33, "−0.3 to 0 eV": 0.31, "0 to 0.3 eV": 0.28, "0 to 1.5 eV": 0.23}, "shares_at_the_fermi_level_percent": {"Al 3p": 42, "Cu 3d": 21, "Au 5d": 4, "the rest": 33}, "states_at_the_fermi_level_per_eV_per_atom_of_its_element": {"Cu 3d": 0.096, "Au 5d": 0.093, "Al 3p": 0.49}}, "structure": {"cell": {"a": 5.305, "b": 10.6, "c": 3.669}, "sites": [["Cu", "2a", 0, 0, 0], ["Cu", "4g", 0, 0.2464, 0], ["Cu", "4h", 0.2382, 0.869, 0.5], ["Au", "2c", 0, 0.5, 0], ["Al", "4h", 0.2437, 0.1286, 0.5]], "relaxed_in": "r²SCAN", "starting_structure": "a calculated one from the Alexandria database"}, "ground_state": {"method": "r²SCAN", "program": "our DFT code", "energy_above_hull_meV_per_atom": 21, "magnetic_order": "none"}, "notes_on_the_results": {"notes": ["Within 1.5 eV of the Fermi level the density of states, per eV and atom and averaged over about 0.1 eV, is highest (0.41) at −1.00 eV. Within 1.5 eV of the Fermi level it is lowest (0.20) at +1.30 eV."]}, "run_times": {"this_property": ["Our DFT code, r²SCAN single point with density of states (16 atoms, 280 k-points, 1,638-point k-mesh for the density of states): 38 s on 16 vCPUs (AMD EPYC)."]}}